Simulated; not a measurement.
{"formula": "SrAu2Sn3", "space_group": "C2/m", "property": "Mössbauer parameters", "of": {"nucleus": "197Au"}, "method": {"name": "r²SCAN", "program": "dft", "known_error": "Those of linear gold(I) were 11 to 38% too small, and those of square-planar gold(III) up to 1.9 mm/s off, most of all where the measured one is near zero."}, "notes": ["Spin–orbit coupling is left out, which can move the gradients at and beside Au and Sn. In our tests it moved some heavy elements' by next to nothing, and Bi's in Bi₂Se₃ by over half.", "The line was fitted to shifts from −1.47 to +2.45 mm/s, so one outside that range may be further off.", "The remaining notes are on the crystal's structure and ground state.", "r²SCAN puts grey tin, the reference for Sn, about 0.1 eV per atom too far below white tin, the metal (against the real difference in Mehl et al., arXiv:2010.07168). So a metal's formation energy can be about 0.1 eV too high for each Sn atom, as our fit to measured intermetallics also finds, with a wide scatter. That changes its energy above the hull only where elemental Sn is a competing phase."], "structure": {"cell": {"a": 17.175, "b": 4.494, "c": 8.596, "beta": 110.36}, "sites": [["Sr", "4i", 0.1275, 0, 0.1091], ["Au", "4i", 0.1953, 0, 0.6474], ["Au", "4i", 0.5006, 0, 0.1641], ["Sn", "4i", 0.0298, 0, 0.6753], ["Sn", "4i", 0.3325, 0, 0.178], ["Sn", "4i", 0.3385, 0, 0.5611]], "relaxed_in": "r²SCAN", "starting_structure": "a calculated one from the Alexandria database"}, "values": {"sites": {"Au1": {"isomer_shift_mm_per_s": null, "quadrupole_splitting_mm_per_s": 1.31, "Vzz_1e21_V_per_m2": 12.0, "asymmetry": 0.46, "Vzz_axis": "at 58° to its shortest bond (to Sn)"}, "Au2": {"isomer_shift_mm_per_s": null, "quadrupole_splitting_mm_per_s": -1.69, "Vzz_1e21_V_per_m2": -15.6, "asymmetry": 0.32, "Vzz_axis": "towards a neighbouring Au"}}}, "ground_state": {"method": "r²SCAN", "program": "dft", "energy_above_hull_meV_per_atom": 66, "magnetic_order": "none"}, "notes_on_the_results": {"notes": ["The parameters are for atoms at rest. Velocities are for the γ ray of 77.3 keV. The splitting has the sign of eQVzz, for the ground level's tabulated quadrupole moment Q of +547 mb (Stone, IAEA, INDC(NDS)-0833, 2021). A site's number counts its element's sites in the structure's order.", "At Au1 the isomer shift comes out as +3.25 mm/s.", "At Au2 the isomer shift comes out as +3.45 mm/s.", "By Löwdin's projections in the DFT code, Au1's d orbitals hold 9.60 electrons, and dxy + dx²−y² − (dxz + dyz)/2 − dz² is −0.07, with z along the axis of Vzz; Au2's d orbitals hold 9.63 electrons, and dxy + dx²−y² − (dxz + dyz)/2 − dz² is −0.03, with z along the axis of Vzz. These counts move charge from anions to cations, so they compare only between sites with like neighbours, and to about 0.03 electron. A positive imbalance makes Vzz more positive, but uneven p orbitals, which aren't counted, often outweigh it.", "The isomer shift is against a source in Pt, from the density at the nucleus by a straight line that is fitted to the measured shifts of 12 sites. It misses those by nearly a fifth of their range, so the shift isn't given as a value."]}, "run_times": {"this_property": ["r²SCAN single point with electric field gradients (12 atoms, 648 k-points): 38 s on 16 vCPUs (Intel Xeon).", "r²SCAN single point with electric field gradients on a coarser k-mesh as a check (12 atoms, 360 k-points): 2.8 min on 4 vCPUs (Intel Xeon).", "r²SCAN single point (12 atoms, 360 k-points): 30 s on 16 vCPUs (AMD EPYC).", "Together these used 29 vCPU-minutes."]}}